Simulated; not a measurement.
{"fragment": "C2H4", "formula": "C2H4", "face": "Cu(111)", "about": "Part of a network of reactions for the thermal atomic layer deposition of Cu on itself. The slab was cut from the crystal at rev-vdW-DF2's lattice (a = 3.608 Å), and is 6.2 Å thick, with its lowest 50% of atoms held. In rev-vdW-DF2's tests of this slab with Cl, CO and an adatom, a finer k-mesh than the energies' moved an energy of adsorption by up to 0.02 eV (1.4%), a wider cell (where the site was the same) by 0.03 eV (2.2%), and more held layers by 0.04 eV (3.0%), where the percentages are of those energies' mean size.", "method": "Plane-wave PAW DFT. rev-vdW-DF2 made the structures and vibrations, from starts that learned potentials proposed, and r²SCAN+rVV10, optB88-vdW and RPBE are single points on those structures. optB88-vdW is close kin to rev-vdW-DF2, so their agreement shows little, and RPBE has no dispersion, so it binds large fragments too weakly. A star marks what is adsorbed. Each fragment is alone in its cell on a clean face, where a film that grows is crowded and rough. Energies are electronic, with no zero-point energy unless they say so. The slab is Cu64, with its lowest 32 atoms held, in a cell of 0.90 nm² by 22.5 Å, with a dipole correction. Its k-mesh is 2×2 shifted for structures and 4×4 shifted for energies, which are extrapolated from a Gaussian smearing of 0.2 eV. Each energy had a search for lower electronic states. rev-vdW-DF2's also tested for a magnet, and the other methods have spin only where it found one. Free molecules and solids were relaxed in rev-vdW-DF2 too, in cells and meshes of their own, and each method has one cutoff for them and the slab. Atoms count as bonded within 1.22 times the sum of their covalent radii plus 0.1 Å, and hollows of different stacking aren't told apart. Wavenumbers are with the slab held still, so by the reduced mass the stretch of a bond to one of its atoms is too low, by up to about half where that atom is much the lighter.", "search": "The learned potential PET-MAD relaxed 40 starts, which were made by docking it at random sites. It then tried 16 changes to the lowest. Another learned potential relaxed 96 more starts. DFT relaxed 2 of the proposed structures.", "known_errors": ["Against 9 binding energies of H, O and small molecules on Ru, Rh and Ir, derived from measurements, the mean absolute error was 0.33 eV (29% of the mean size) in rev-vdW-DF2, 0.49 (43%) in r²SCAN+rVV10, 0.33 (29%) in optB88-vdW and 0.29 (25%) in RPBE. In rev-vdW-DF2, all of them were too strong. RPBE's error is mostly that of NH₃ and two alkanes, which it binds too weakly or not at all. In rev-vdW-DF2, 7 differences between them of over 0.2 eV (0.61 on average) were 25% off, and 100% had the right sign. So rev-vdW-DF2 missed our pass mark (0.2 eV and 25%, with differences under 50% off and 85% right in sign). Trends between faces are barely tested. No measured case had a halogen, a precursor or a large ligand, or was on Mo or a compound.", "A random 75 early fragments were searched again, about three times as hard and from another seed. In rev-vdW-DF2 that found a state over 0.1 eV lower (3% of a mean formation energy) in 6 of them, by at most 0.8 eV. The larger ones among them had had about 50 to 65 starts on PET-MAD, where later ones have 112."], "adsorption_energy_eV": {"reaction": "C2H4(g) → C2H4*", "rev-vdW-DF2": -0.43, "r²SCAN+rVV10": -0.66, "optB88-vdW": -0.43, "RPBE": 0.23, "range": "0.89 eV, 203% of their mean size (0.23 eV without RPBE)", "signs": "differ, but only by RPBE's"}, "formation_energy_eV": {"reaction": "2 CH4(g) → C2H4* + 2 H2(g)", "rev-vdW-DF2": 1.93, "r²SCAN+rVV10": 1.96, "optB88-vdW": 1.89, "RPBE": 2.65, "range": "0.76 eV, 36% of their mean size (0.07 eV without RPBE)", "signs": "agree"}, "desorption": {"about": "Whole, by detailed balance with an ideal gas, assuming that every collision sticks with no barrier, on 15 sites a nm². It may react sooner. The adsorbate's atoms vibrate harmonically on a rigid slab, with imaginary modes and those under 50 cm⁻¹ raised to that, which understates the entropy of what is loosely bound.", "°C": [200, 300, 400], "rev-vdW-DF2_zero_point_change_on_adsorbing_eV": 0.04, "free_energy_of_adsorption_at_10_Pa_eV": {"rev-vdW-DF2": [0.7, 0.92, 1.14], "r²SCAN+rVV10": [0.47, 0.69, 0.91], "optB88-vdW": [0.7, 0.92, 1.14]}, "log10_rate_constant_per_s": {"rev-vdW-DF2": [11.6, 12.2, 12.6], "r²SCAN+rVV10": [9.1, 10.2, 10.9], "optB88-vdW": [11.6, 12.2, 12.6], "range": [2.5, 2.0, 1.7]}, "unbound_at_this_structure_or_too_weakly_bound_for_a_rate_in": ["RPBE"]}, "in_rev-vdW-DF2": {"bonded": "C to 1 Cu (×2)", "bonds_to_the_slab_Å": {"C1–Cu(s)": [2.24], "C4–Cu(s)": [2.24]}, "own_bonds_Å": {"C1–H2": 1.09, "C1–H3": 1.09, "C1–C4": 1.38, "C4–H5": 1.09, "C4–H6": 1.09}, "bader_charge_e": -0.02, "bader_charges_e": {"C1": -0.11, "H2": 0.05, "H3": 0.05, "C4": -0.11, "H5": 0.05, "H6": 0.05}, "work_function_eV": {"clean": 5.02, "with_it": 4.41}, "d_band_centre_of_the_bonded_atoms_when_clean_eV": -2.44, "largest_move_of_a_slab_atom_Å": 0.2, "wavenumbers_cm-1": "66 70 79 175 296 509 801 880 888 934 1187 1251 1402 1505 3027 3029 3101 3126", "structure_Å": "C1 0.00 0.00 2.34; H2 -0.04 -1.08 2.47; H3 0.98 0.47 2.46; C4 -1.15 0.75 2.34; H5 -2.13 0.28 2.46; H6 -1.12 1.84 2.46; Cu(s) -0.58 0.37 0.20"}, "run_times": ["a search for a fragment's poses with the learned potential PET-MAD (70 atoms): 147 s on 16 vCPUs (AMD EPYC).", "relaxations with a learned potential, and not DFT (70 atoms): 6 s on one shared H100.", "rev-vdW-DF2 relaxation of a slab, 3 runs (64 to 70 atoms): 33 to 124 s each on 16 vCPUs (AMD EPYC).", "rev-vdW-DF2 single point on a slab, with a search for lower electronic states, 3 runs (64 to 70 atoms): 61 to 388 s each on 16 vCPUs (AMD EPYC, Intel Xeon).", "r²SCAN+rVV10 single point on a slab, with a search for lower electronic states, 2 runs (64 to 70 atoms): 156 to 327 s each on 16 vCPUs (AMD EPYC, Intel Xeon).", "optB88-vdW single point on a slab, with a search for lower electronic states, 2 runs (64 to 70 atoms): 51 to 186 s each on 16 vCPUs (AMD EPYC, Intel Xeon).", "RPBE single point on a slab, with a search for lower electronic states, 2 runs (64 to 70 atoms): 42 to 80 s each on 16 vCPUs (AMD EPYC, Intel Xeon).", "rev-vdW-DF2 force constants of an adsorbate by finite differences in the DFT code (70 atoms): 510 s on 16 vCPUs (AMD EPYC)."]}